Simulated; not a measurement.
{"formula": "MgV2(PO4)2", "space_group": "C2/c", "property": "refractive index and optical absorption", "method": {"name": "r²SCAN+U by independent particles, moved to HSE06's gap, without excitons, local fields, phonons or spin–orbit coupling", "program": "dft", "known_error": "We have no test on magnets, and in our tests on 54 other crystals with direct gaps over 1.2 eV, it missed the refractive index measured below the gap by 3% on average."}, "notes": ["In a magnet one shift for all transitions is crude, and those within an ion's own shell, which colour many such crystals, are missing.", "The onsets share the error of HSE06's gap. In our tests on seven magnetic oxides of Ti or V, HSE06's gap was 0.9 to 2.2 eV wider than the measured one.", "The remaining notes are on the crystal's structure and ground state.", "In our tests on oxides, the gap in r²SCAN with a U missed measured ones by 0.5 eV on average, and was about as often too wide as too narrow.", "r²SCAN+U can choose the wrong magnetic order, or give one to a crystal that really has none."], "caution": "Some of these results are doubtful; see the notes after them.", "values": {"refractive_index_at_long_wavelengths": 1.73, "electronic_permittivity": 2.98, "refractive_index_at_589_nm": 1.75, "refractive_index_at_589_nm_by_polarisation": {"at 11° from a": 1.74, "along b": 1.75, "at 38° from c": 1.75}, "birefringence_at_long_wavelengths": 0.012, "birefringence_at_589_nm": 0.014, "abbe_number": 48, "onset_of_direct_absorption_at_1_per_μm_eV": 3.58, "onset_above_band_gap_eV": 0.4, "onset_of_direct_absorption_at_10_per_μm_eV": 5.9, "direct_absorption_at_589_nm_per_μm": 0, "efficiency_of_an_ideal_solar_cell_0.5_μm_thick_by_direct_absorption_percent": 0.5}, "structure": {"cell": {"a": 16.034, "b": 4.732, "c": 17.266, "beta": 116.2}, "sites": [["Mg", "8f", 0.1661, 0.1527, 0.1663], ["V", "4c", 0.25, 0.25, 0], ["V", "4e", 0, 0.1703, 0.25], ["V", "8f", 0.0898, 0.2184, 0.4603], ["P", "8f", 0.0219, 0.2942, 0.6202], ["P", "8f", 0.225, 0.2074, 0.368], ["O", "8f", 0.0431, 0.3838, 0.1361], ["O", "8f", 0.0581, 0.1383, 0.7058], ["O", "8f", 0.0737, 0.1589, 0.573], ["O", "8f", 0.0846, 0.2733, 0.9391], ["O", "8f", 0.1246, 0.2137, 0.3564], ["O", "8f", 0.2205, 0.108, 0.5517], ["O", "8f", 0.2325, 0.3292, 0.2891], ["O", "8f", 0.2343, 0.4071, 0.1118]], "relaxed_in": "r²SCAN+U (U = 1 eV on V)", "starting_structure": "a calculated one from the Materials Project"}, "ground_state": {"method": "r²SCAN+U", "program": "dft", "energy_above_hull_meV_per_atom": 67, "magnetic_order": "antiferromagnetic"}, "notes_on_the_results": {"notes": ["Every transition is moved up by 1.07 eV, which makes the least direct gap 3.19 eV, as in HSE06. That is also its band gap, to within 0.02 eV.", "The transition across r²SCAN+U's least direct gap is forbidden or nearly so: its Kane energy 2|p|²/m is under 0.01 eV. No transition at that point up to 3.0 eV higher has a mean Kane energy of 1 eV.", "Direct absorption that is under 1 per μm, but can still matter in a thick piece, begins at the least direct gap of 3.19 eV.", "Some polarisation reaches 1 per μm at 3.55 eV, but from 3.66 to 3.90 eV none does, and only at 4.56 eV do they all. The first polarisation lies at 49° from c and the last at 20° from a, 87° apart. In between, the strongest absorption falls back to 0.11 per μm, at 3.74 eV.", "Up to 10 eV, the mean ε₂, smoothed by 0.1 eV, has peaks of 0.54 at 5.9 eV and 2.8 at 9.5 eV.", "Sunlight (AM1.5G) offers 1.1 mA/cm² above the band gap of 3.18 eV, of which a film 500 nm thick on a mirror, with no reflection at its front, absorbs 0.2. With only the radiative loss of a perfect absorber with that gap, a film's efficiency would be 0.5%.", "A weaker band lies below the main absorption, and the onset at 1 per μm may be either's."]}, "run_times": {"this_property": ["HSE06 single point (104 atoms, 4 k-points, spin-polarised): 5.2 min on 32 vCPUs (Intel Xeon).", "r²SCAN+U single point with independent-particle optics (104 atoms, 50 k-points, 726 bands, k·p interpolation between the k-points, spin-polarised): 21 min on 16 vCPUs (Intel Xeon).", "r²SCAN+U single point with independent-particle optics (104 atoms, 50 k-points, 1 k-point for the optics, 218 empty bands, spin-polarised): 31 min on 16 vCPUs (Intel Xeon).", "Together these used 17 vCPU-hours."]}}